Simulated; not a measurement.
{"formula": "Ba2Zn4In3Ge", "space_group": "P-4m2", "property": "optical response and colour of a metal", "method": {"name": "r²SCAN", "program": "dft", "known_error": "In our tests on 21 metals, its reflectance near 633 nm missed the measured one by 4 percentage points in the median, but by 19 to 28 in copper, TiN and AuAl₂, and in an earlier test by 38 in VN."}, "notes": ["The spectrum is that of independent particles, without local fields or spin–orbit coupling. The free electrons' damping isn't calculated, but taken as 0.1 eV. The transitions between bands are smeared by 0.1 eV, and their lifetimes, which would smooth peaks and dips, are left out.", "A reflectance is a flat surface's at normal incidence, and the colour is that of its mirror reflection in daylight. They and ε are means over polarisations. The film is free-standing and has that mean ε, and the sunlight is AM1.5G. The sphere is far smaller than the wavelength, and a value for a range is a mean over photon energy. The dip is the lowest clear local minimum from 390 to 750 nm, and its place is only rough.", "The lowest plasmon is taken as the first energy at which ε₁ rises through zero with an ε₂ under 2, or under 5 if that zero is sharp. The strongest peak of energy loss can lie far higher. Over 8 eV ε₁ often grazes zero, so the plasmon can be many eV wide, and another zero could have counted. Its energy hasn't been tested against measurement."], "values": {"unscreened_plasma_energy_of_free_electrons_eV": 4.42, "least_unscreened_plasma_energy_over_polarisations_eV": 3.0, "polarisation_of_plasmon_and_onset": "across c", "lowest_plasmon_eV": 10.78, "interband_onset_eV": null, "reflectance_percent": {"450 nm": 54, "550 nm": 54, "633 nm": 56, "650 nm": 56}, "permittivity_at_633_nm": {"ε1": -4.0, "ε2": 17}, "dip_in_reflectance": {"wavelength_nm": 490, "reflectance_percent": 52}, "interband_ε2": {"0.5 eV": 79, "0.75 eV": 36, "1 eV": 24, "1.25 eV": 22, "1.5 eV": 18, "2 eV": 17, "3 eV": 14, "5 eV": 5.4}, "plasmonic_quality_−ε1/ε2_at_633_nm": 0.23, "colour_CIELAB": {"L*": 78, "a*": 3, "b*": 0, "C*": 3}, "sunlight_absorbed_by_an_opaque_piece_percent": 38, "daylight_through_a_10_nm_film_percent": 28, "width_of_hyperbolic_range_eV": 0.0, "absorption_of_a_small_sphere_in_water_um2_per_um3": {"400 to 700 nm": 17, "700 to 1350 nm": 6.5}, "mean_interband_ε2_from_800_to_2500_nm": 31}, "structure": {"cell": {"a": 4.667, "c": 11.346}, "sites": [["Ba", "2g", 0, 0.5, 0.2529], ["Zn", "1a", 0, 0, 0], ["Zn", "1b", 0.5, 0.5, 0], ["Zn", "2g", 0, 0.5, 0.6284], ["In", "1c", 0.5, 0.5, 0.5], ["In", "2g", 0, 0.5, 0.8718], ["Ge", "1d", 0, 0, 0.5]], "relaxed_in": "r²SCAN", "starting_structure": "a calculated one from the Alexandria database"}, "ground_state": {"method": "r²SCAN", "program": "dft", "energy_above_hull_meV_per_atom": 79, "magnetic_order": "none"}, "notes_on_the_results": {"notes": ["The free electrons' plasma energy is 4.42 eV (5.0 across c and 3.0 along c). The plasmon is given for light polarised across c, where the crystal conducts best. With the transitions between bands, the lowest plasmon lies at 10.78 eV, where that polarisation's ε₁ rises through zero and ε₂, with the free electrons' part, is 0.53.", "For light polarised across c, the ε₂ of the transitions between bands is already over 1 at 0.3 eV, the lowest energy that is looked at, so no onset is given. A clear window, in which it stays under 1 just above the plasmon, is looked for only where the plasmon lies under 5 eV.", "At 633 nm, by axis, ε is −6.8 + 19i across c and 1.6 + 14i along c. Depending on the polarisation, it reflects 61% across c and 46% along c, a contrast of 14 points by the unrounded values.", "The absorption of a small sphere of it in water has no strong, clear peak between 0.5 and 5 eV, but rises to 103 μm² per μm³ by 5 eV. The sphere's plasmon needs ε₁ near −3.5 and a small ε₂.", "From 1.70 eV to 2.78 eV, ε₁ is negative for one polarisation and positive for another. But to count as hyperbolic it has to be larger in size than ε₂ in both, and no such range is 0.05 eV wide. Within that stretch it comes nearest at 2.21 eV, where ε is −6.2 + 15i across c and 1.9 + 15i along c."]}, "run_times": {"this_property": ["r²SCAN single point with independent-particle optics (10 atoms, 256 k-points, 128-point k-mesh for the optics, 141 bands, k·p interpolation between the k-points): 2.1 min on 4 vCPUs (Intel Xeon)."]}}